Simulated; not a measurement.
{"formula": "Ba2Pt3CuGe4", "space_group": "P-4m2", "property": "optical response and colour of a metal", "method": {"name": "r²SCAN", "program": "dft", "known_error": "In our tests on 21 metals, its reflectance near 633 nm missed the measured one by 4 percentage points in the median, but by 19 to 28 in copper, TiN and AuAl₂, and in an earlier test by 38 in VN."}, "notes": ["The spectrum is that of independent particles, without local fields or spin–orbit coupling. The free electrons' damping isn't calculated, but taken as 0.1 eV. The transitions between bands are smeared by 0.1 eV, and their lifetimes, which would smooth peaks and dips, are left out.", "A reflectance is a flat surface's at normal incidence, and the colour is that of its mirror reflection in daylight. They and ε are means over polarisations. The film is free-standing and has that mean ε, and the sunlight is AM1.5G. The sphere is far smaller than the wavelength, and a value for a range is a mean over photon energy. The dip is the lowest clear local minimum from 390 to 750 nm, and its place is only rough.", "The lowest plasmon is taken as the first energy at which ε₁ rises through zero with an ε₂ under 2, or under 5 if that zero is sharp. The strongest peak of energy loss can lie far higher. Over 8 eV ε₁ often grazes zero, so the plasmon can be many eV wide, and another zero could have counted. Its energy hasn't been tested against measurement."], "values": {"unscreened_plasma_energy_of_free_electrons_eV": 4.32, "least_unscreened_plasma_energy_over_polarisations_eV": 3.29, "polarisation_of_plasmon_and_onset": "across c", "lowest_plasmon_eV": 12.54, "interband_onset_eV": null, "reflectance_percent": {"450 nm": 45, "550 nm": 53, "633 nm": 62, "650 nm": 62}, "permittivity_at_633_nm": {"ε1": -8.3, "ε2": 15}, "dip_in_reflectance": {"wavelength_nm": 740, "reflectance_percent": 57}, "interband_ε2": {"0.5 eV": 56, "0.75 eV": 47, "1 eV": 31, "1.25 eV": 22, "1.5 eV": 17, "2 eV": 13, "3 eV": 6.7, "5 eV": 7.2}, "plasmonic_quality_−ε1/ε2_at_633_nm": 0.55, "colour_CIELAB": {"L*": 79, "a*": 1, "b*": 10, "C*": 10}, "sunlight_absorbed_by_an_opaque_piece_percent": 40, "daylight_through_a_10_nm_film_percent": 35, "width_of_hyperbolic_range_eV": 0.0, "absorption_of_a_small_sphere_in_water_um2_per_um3": {"400 to 700 nm": 27, "700 to 1350 nm": 6.2}, "mean_interband_ε2_from_800_to_2500_nm": 34}, "structure": {"cell": {"a": 4.526, "c": 10.101}, "sites": [["Ba", "2g", 0, 0.5, 0.2499], ["Pt", "1a", 0, 0, 0], ["Pt", "2g", 0, 0.5, 0.6197], ["Cu", "1b", 0.5, 0.5, 0], ["Ge", "1c", 0.5, 0.5, 0.5], ["Ge", "1d", 0, 0, 0.5], ["Ge", "2g", 0, 0.5, 0.8809]], "relaxed_in": "r²SCAN", "starting_structure": "a calculated one from the Alexandria database"}, "ground_state": {"method": "r²SCAN", "program": "dft", "energy_above_hull_meV_per_atom": 55, "magnetic_order": "none"}, "notes_on_the_results": {"notes": ["The free electrons' plasma energy is 4.32 eV (4.8 across c and 3.3 along c). The plasmon is given for light polarised across c, where the crystal conducts best. That polarisation's ε₁ first rises through zero at 3.62 eV, but with an ε₂ of 7.1 that is too damped to count as a plasmon. The lowest zero that is sharp, or has little loss, is the plasmon at 12.54 eV.", "For light polarised across c, the ε₂ of the transitions between bands is already over 1 at 0.3 eV, the lowest energy that is looked at, so no onset is given. A clear window, in which it stays under 1 just above the plasmon, is looked for only where the plasmon lies under 5 eV.", "At 633 nm, depending on the polarisation, it reflects 60% across c and 66% along c, a contrast of 5 points by the unrounded values.", "The absorption of a small sphere of it in water has no strong, clear peak between 0.5 and 5 eV. The sphere's plasmon needs ε₁ near −3.5 and a small ε₂.", "From 5.32 eV to 6.20 eV, ε₁ is negative for one polarisation and positive for another, and that is the widest of several such stretches. But to count as hyperbolic it has to be larger in size than ε₂ in both, and no such range is 0.05 eV wide. Within that stretch it comes nearest at 5.56 eV, where ε is 0.90 + 7.4i across c and −0.73 + 7.3i along c."]}, "run_times": {"this_property": ["r²SCAN single point with independent-particle optics (10 atoms, 294 k-points, 147-point k-mesh for the optics, 163 bands, k·p interpolation between the k-points): 1.7 min on 4 vCPUs (AMD EPYC)."]}}